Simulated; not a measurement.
{"material": "amorphous SiO₂/largely crystalline HfO₂ with an oxide layer of 75% Ge and 25% Sr", "family": "dipole layers between amorphous silica and largely crystalline hafnia", "design": {"dopant": "Ge", "codopant": "Sr", "share": 25}, "added_cations_1e14_per_cm2": {"Ge": 5.44, "Sr": 1.81}, "method": "Learned potentials made this structure. NEP89 quenched the two films, and PET-MAD relaxed them, and then, with every mass set to 25 u, melted the middle of the stack at 5000 K, held it at 3200 K for 4.5 ps, cooled it to 1400 K in 9 ps and then to 100 K, and relaxed it. r²SCAN at 500 eV (PAW, Γ point, dipole correction) then relaxed it for up to 12 steps, towards 0.12 eV/Å. Atoms tagged 0 stayed where the potentials put them, and those tagged 2 moved as one body. The undoped stacks' and crystalline oxides' values were calculated beforehand in the DFT code, with the same PAW files. A threshold shift is the vacuum step of a blank, which is the same stack with a layer of HfO₂, less this stack's.", "check_against_measurements": "This method missed its check: for six elements, differences between mean shifts were 0.32 V off, where 0.25 was allowed and predicting no change gives 0.44. That supports a large change's direction, and not its size. The other quantities are unchecked. No measured shift was compared for Ge. Measured with Sr alone, in other stacks: the most negative of five caps of unknown dose (Kirsch et al., Applied Physics Letters, 2008), whose shifts were 0.25 to 0.6 V in size (Sivasubramani et al., VLSI Symposium 2007).", "limits": "There is no silicon channel, gate metal or fixed charge, and the layer was put at the interface by hand. The potentials have no explicit long-range electrostatics. PET-MAD's energies favour large dipoles more than r²SCAN's do, so it probably exaggerates differences between layers. The slab's free faces can set its gap. The melt's height is fixed by an assumed volume for each oxide, which the added thickness mostly repeats.", "note": "This is one small glass. Its step scatters from glass to glass by 0.6 to 1.2 V, depending on the layer, so only the mean of many is a prediction. A state's shares are as the DFT code divides it among the atoms, and another division would give other shares.", "zero_of_the_shifts": "The blank only adds HfO₂ to HfO₂, which should shift nothing, yet its vacuum step lies 0.26 ± 0.05 V from that of the stack with no layer, for an unknown cause. So the zero of these shifts is unsure by about that much, and those from the blank were mostly more negative than the measured ones.", "threshold_shift_of_all_cells_V": {"mean": -0.5, "standard_error": 0.07, "cells": 128, "mean_from_the_stack_with_no_layer": -0.235}, "r2SCAN": {"vacuum_step_hafnia_less_silica_eV": -1.699, "slab_gap_eV": 3.61, "highest_filled_state_shares": {"Si": 0.05, "O": 0.93, "Hf": 0.0, "Ge": 0.0, "Sr": 0.02}, "lowest_empty_state_shares": {"Si": 0.01, "O": 0.53, "Hf": 0.22, "Ge": 0.22, "Sr": 0.01}, "threshold_shift_V": 0.326, "largest_force_left_eV_per_angstrom": 0.205, "dopants": {"Ge": {"effective_coordination_number": 4.07, "oxygen_bond_angstrom": 1.772, "share_of_its_oxygens_on_Si": 0.1, "share_of_its_oxygens_on_Hf": 0.75}, "Sr": {"effective_coordination_number": 5.13, "oxygen_bond_angstrom": 2.552, "share_of_its_oxygens_on_Si": 0.17, "share_of_its_oxygens_on_Hf": 0.75}}, "Si_O_Si_bridges": 46, "oxygens_on_one_Si": 4, "O_O_bonds": 0}, "structure_from_the_learned_potentials": {"cell_angstrom": [10.5, 10.5, 29.0], "elements": "Si Si Si O Si O Si O O O O Si Si Si Si O O Si O Si Si O O Si O Si O O Si O O Si O Si O Si Si O Si Si Si O O O O O O O O Si O O O O Si O O O O O O O O O O O O O O O O O O Hf Hf O O O O O O O O O Hf O O O O O O O O Hf O O O Hf O Hf O O Hf O Hf Hf Hf O O O Hf O O Hf Hf O O Hf O O Hf Hf O O O Hf Hf O O Hf Hf O Hf O O O O Hf Hf O O Hf O O Ge Sr Ge O O O O O O O O O Ge Ge Ge Ge O O O O Sr O", "tags": "1011110001110111010111011010011010000100011100000101010010010000010101112111121121112221222121112212112211222222221122221121211112112121121212211111111111111111111111", "positions_angstrom": [[2.882, 7.028, 11.196], [4.583, 10.281, 6.13], [5.555, 6.121, 11.038], [0.888, 0.383, 10.882], [8.713, 9.15, 13.328], [8.363, 3.88, 10.082], [7.96, 3.932, 8.515], [3.571, 0.845, 5.372], [2.392, 4.998, 7.634], [2.316, 3.203, 12.764], [5.883, 6.907, 9.668], [8.402, 6.394, 11.894], [2.43, 1.911, 5.889], [3.402, 1.955, 12.88], [4.417, 3.266, 10.377], [3.174, 0.498, 9.847], [4.439, 0.126, 7.732], [1.838, 4.17, 11.52], [9.932, 1.533, 7.388], [9.274, 3.658, 11.432], [9.91, 10.287, 10.726], [4.35, 6.834, 11.876], [4.771, 2.489, 8.91], [2.37, 10.283, 11.068], [5.324, 4.569, 10.629], [3.667, 1.329, 8.534], [3.164, 6.59, 9.665], [2.744, 3.464, 5.46], [8.448, 7.494, 6.686], [9.264, 10.118, 12.188], [2.907, 0.436, 12.45], [3.612, 7.319, 6.417], [1.953, 5.812, 11.833], [7.721, 10.218, 5.948], [0.664, 5.128, 5.768], [2.115, 6.365, 8.465], [6.062, 6.389, 8.155], [9.033, 5.003, 12.404], [2.249, 4.91, 6.009], [8.604, 1.15, 8.242], [9.87, 1.815, 5.784], [2.863, 3.762, 10.305], [10.204, 8.812, 10.136], [8.817, 6.66, 10.349], [9.361, 3.34, 5.447], [0.924, 1.578, 5.319], [7.606, 2.42, 8.057], [9.434, 7.773, 7.964], [8.337, 8.736, 5.646], [9.908, 7.41, 9.431], [4.711, 6.505, 7.295], [4.553, 2.36, 11.748], [7.852, 10.403, 7.561], [8.832, 2.434, 12.299], [9.651, 4.77, 6.19], [9.295, 4.494, 7.763], [0.69, 6.449, 9.221], [6.132, 10.405, 5.603], [3.072, 6.178, 5.36], [8.839, 7.61, 12.846], [4.128, 8.732, 5.83], [7.008, 7.414, 7.38], [8.808, 6.131, 5.856], [6.715, 4.896, 8.145], [2.352, 7.602, 7.426], [2.442, 8.624, 11.235], [8.712, 0.802, 5.205], [2.333, 8.508, 16.194], [2.51, 1.845, 7.516], [9.017, 0.715, 9.745], [6.81, 6.215, 12.02], [0.358, 3.79, 11.039], [8.654, 1.684, 23.722], [2.275, 6.626, 19.818], [6.909, 10.117, 19.971], [10.388, 9.206, 17.215], [6.229, 7.176, 14.704], [8.624, 3.434, 21.767], [4.694, 5.254, 20.195], [3.879, 3.958, 17.406], [0.969, 8.67, 23.795], [4.958, 8.954, 20.132], [9.796, 4.973, 20.086], [8.766, 3.119, 18.247], [4.778, 5.172, 22.252], [8.657, 8.676, 23.731], [8.621, 10.423, 21.775], [0.43, 1.52, 17.739], [5.898, 3.425, 21.955], [3.408, 1.676, 23.734], [8.627, 6.934, 21.766], [9.947, 8.679, 20.151], [0.654, 6.928, 21.966], [7.827, 3.724, 19.852], [8.701, 5.076, 15.553], [8.86, 1.025, 16.025], [3.409, 8.667, 23.722], [7.368, 6.925, 23.348], [10.421, 3.222, 15.206], [10.034, 5.18, 22.253], [5.885, 0.211, 18.412], [2.347, 2.157, 19.304], [7.362, 3.43, 23.348], [3.375, 6.905, 21.774], [5.643, 6.974, 19.44], [0.111, 10.371, 19.172], [10.034, 8.675, 22.265], [3.368, 10.429, 21.777], [3.369, 3.416, 21.768], [3.407, 5.163, 23.728], [10.034, 1.677, 22.26], [0.967, 1.678, 23.79], [0.964, 5.178, 23.786], [7.365, 10.427, 23.356], [3.69, 0.199, 19.21], [0.62, 4.333, 17.51], [0.646, 3.427, 21.969], [2.119, 10.423, 23.365], [6.218, 8.673, 23.779], [0.647, 10.425, 21.982], [3.854, 3.481, 19.469], [0.598, 3.214, 19.122], [6.213, 5.176, 23.777], [6.315, 2.178, 16.213], [8.654, 5.184, 23.719], [7.338, 6.433, 16.214], [3.082, 0.08, 15.516], [7.416, 1.645, 19.958], [10.231, 1.613, 20.177], [2.117, 6.919, 23.358], [9.01, 6.913, 19.458], [1.953, 9.724, 19.327], [4.777, 1.677, 22.258], [7.359, 8.185, 19.659], [6.215, 1.682, 23.781], [6.104, 3.349, 18.553], [3.648, 7.102, 18.637], [4.785, 8.671, 22.255], [7.405, 1.578, 17.843], [5.893, 10.426, 21.971], [9.456, 9.176, 14.767], [2.118, 3.423, 23.356], [5.9, 6.922, 21.957], [8.522, 10.373, 18.299], [8.88, 9.718, 16.396], [7.825, 3.095, 14.269], [0.118, 1.677, 16.029], [4.643, 1.712, 20.196], [2.098, 4.692, 19.697], [4.6, 9.333, 15.004], [1.18, 0.643, 15.183], [7.155, 9.658, 13.533], [3.498, 0.587, 17.295], [7.295, 5.652, 19.673], [7.282, 8.937, 16.29], [3.809, 1.676, 14.411], [0.916, 7.761, 16.856], [10.337, 4.833, 16.079], [6.226, 8.907, 14.794], [5.49, 3.599, 16.857], [0.826, 7.073, 18.511], [6.044, 4.814, 15.756], [0.733, 6.363, 15.738], [5.916, 6.749, 17.539], [3.937, 6.61, 16.121], [8.815, 6.897, 17.515]]}, "structure_after_r2SCAN": {"cell_angstrom": [10.5, 10.5, 29.0], "elements": "Si Si Si O Si O Si O O O O Si Si Si Si O O Si O Si Si O O Si O Si O O Si O O Si O Si O Si Si O Si Si Si O O O O O O O O Si O O O O Si O O O O O O O O O O O O O O O O O O Hf Hf O O O O O O O O O Hf O O O O O O O O Hf O O O Hf O Hf O O Hf O Hf Hf Hf O O O Hf O O Hf Hf O O Hf O O Hf Hf O O O Hf Hf O O Hf Hf O Hf O O O O Hf Hf O O Hf O O Ge Sr Ge O O O O O O O O O Ge Ge Ge Ge O O O O Sr O", "tags": "1011110001110111010111011010011010000100011100000101010010010000010101112111121121112221222121112212112211222222221122221121211112112121121212211111111111111111111111", "positions_angstrom": [[2.907, 7.066, 11.184], [4.583, 10.281, 6.13], [5.577, 6.134, 11.037], [0.934, 0.426, 10.803], [8.613, 9.31, 13.251], [8.356, 3.938, 10.081], [7.96, 3.932, 8.515], [3.571, 0.845, 5.372], [2.392, 4.998, 7.634], [2.319, 3.261, 12.705], [5.893, 6.92, 9.668], [8.407, 6.496, 11.887], [2.43, 1.911, 5.889], [3.404, 2.024, 12.824], [4.423, 3.297, 10.342], [3.228, 0.513, 9.864], [4.439, 0.126, 7.732], [1.856, 4.234, 11.473], [9.932, 1.533, 7.388], [9.316, 3.756, 11.4], [9.955, 10.331, 10.697], [4.372, 6.856, 11.864], [4.771, 2.489, 8.91], [2.396, 10.317, 11.068], [5.349, 4.58, 10.634], [3.667, 1.329, 8.534], [3.17, 6.607, 9.659], [2.744, 3.464, 5.46], [8.448, 7.494, 6.686], [9.378, 10.203, 12.179], [2.88, 0.493, 12.464], [3.612, 7.319, 6.417], [1.977, 5.862, 11.836], [7.721, 10.218, 5.948], [0.664, 5.128, 5.768], [2.115, 6.365, 8.465], [6.062, 6.389, 8.155], [9.096, 5.119, 12.378], [2.249, 4.91, 6.009], [8.604, 1.15, 8.242], [9.87, 1.815, 5.784], [2.882, 3.829, 10.261], [10.236, 8.852, 10.11], [8.803, 6.729, 10.336], [9.361, 3.34, 5.447], [0.924, 1.578, 5.319], [7.606, 2.42, 8.057], [9.434, 7.773, 7.964], [8.337, 8.736, 5.646], [9.922, 7.445, 9.429], [4.711, 6.505, 7.295], [4.55, 2.375, 11.691], [7.852, 10.403, 7.561], [8.895, 2.543, 12.286], [9.651, 4.77, 6.19], [9.295, 4.494, 7.763], [0.696, 6.47, 9.232], [6.132, 10.405, 5.603], [3.072, 6.178, 5.36], [8.784, 7.759, 12.795], [4.128, 8.732, 5.83], [7.008, 7.414, 7.38], [8.808, 6.131, 5.856], [6.715, 4.896, 8.145], [2.352, 7.602, 7.426], [2.48, 8.66, 11.244], [8.712, 0.802, 5.205], [2.113, 8.83, 15.937], [2.51, 1.845, 7.516], [9.019, 0.739, 9.742], [6.825, 6.211, 12.036], [0.38, 3.889, 10.963], [8.587, 2.182, 23.503], [2.087, 7.189, 19.602], [6.886, 10.631, 19.784], [10.337, 9.743, 17.031], [6.585, 7.703, 14.636], [8.557, 3.933, 21.548], [4.713, 5.704, 19.976], [3.74, 4.308, 17.244], [0.903, 9.168, 23.576], [4.868, 9.443, 19.921], [9.702, 5.492, 19.872], [8.766, 3.561, 18.078], [4.712, 5.671, 22.033], [8.591, 9.175, 23.512], [8.554, 10.922, 21.556], [0.413, 1.973, 17.53], [5.832, 3.924, 21.736], [3.342, 2.175, 23.515], [8.56, 7.433, 21.547], [9.896, 9.163, 19.94], [0.587, 7.427, 21.747], [7.768, 4.215, 19.61], [8.55, 5.251, 15.618], [8.872, 1.495, 15.823], [3.343, 9.166, 23.503], [7.301, 7.424, 23.129], [10.498, 3.63, 14.969], [9.967, 5.679, 22.034], [5.806, 0.737, 18.285], [2.253, 2.631, 19.128], [7.296, 3.928, 23.129], [3.308, 7.404, 21.555], [5.552, 7.47, 19.212], [0.104, 10.858, 18.96], [9.967, 9.174, 22.046], [3.302, 10.928, 21.558], [3.303, 3.915, 21.549], [3.341, 5.662, 23.509], [9.968, 2.176, 22.041], [0.901, 2.177, 23.571], [0.898, 5.677, 23.567], [7.299, 10.926, 23.137], [3.637, 0.638, 19.074], [0.62, 4.803, 17.305], [0.58, 3.926, 21.75], [2.052, 10.922, 23.146], [6.152, 9.172, 23.56], [0.581, 10.924, 21.763], [3.735, 3.98, 19.3], [0.52, 3.693, 18.917], [6.146, 5.675, 23.558], [6.228, 2.635, 15.986], [8.588, 5.683, 23.5], [7.247, 6.72, 16.143], [2.968, 0.269, 15.367], [7.358, 2.16, 19.753], [10.179, 2.085, 19.973], [2.051, 7.418, 23.14], [8.933, 7.443, 19.208], [1.905, 10.108, 19.212], [4.711, 2.176, 22.039], [7.282, 8.678, 19.492], [6.149, 2.181, 23.562], [6.098, 3.82, 18.281], [3.53, 7.543, 18.474], [4.719, 9.17, 22.036], [7.316, 2.041, 17.613], [5.827, 10.925, 21.752], [9.233, 9.369, 14.755], [2.051, 3.922, 23.138], [5.833, 7.421, 21.738], [8.459, 10.857, 18.158], [8.751, 10.197, 16.282], [7.775, 3.365, 14.108], [0.118, 2.076, 15.808], [4.565, 2.229, 19.989], [2.006, 5.232, 19.545], [4.487, 9.445, 14.836], [1.145, 1.007, 14.966], [7.09, 9.94, 13.285], [3.384, 0.798, 17.138], [7.25, 6.159, 19.24], [6.99, 10.086, 16.127], [3.869, 1.821, 14.338], [0.631, 8.169, 16.581], [10.269, 5.174, 15.873], [6.193, 9.407, 14.69], [5.335, 3.995, 16.644], [0.646, 7.502, 18.254], [5.779, 5.307, 15.608], [0.462, 6.774, 15.463], [5.798, 7.427, 17.303], [3.825, 7.074, 15.941], [8.705, 7.643, 17.222]]}, "run_times": ["melt and quench of 2 cells with the learned potential PET-MAD, 64 runs (166 atoms): 2,012 to 7,295 s each on 4 vCPUs (AMD EPYC, Intel Xeon).", "r²SCAN relaxation, 128 runs (166 atoms): 103 to 1,021 s each on 16 vCPUs (AMD EPYC, Intel Xeon).", "HSE06 single point, 4 runs (166 atoms): 735 to 802 s each on 16 vCPUs (AMD EPYC, Intel Xeon)."]}